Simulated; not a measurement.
{"formula": "GeMoO4", "space_group": "I4_1md", "property": "quasiparticle band gap", "method": {"name": "G₀W₀ from r²SCAN, without phonons or spin–orbit coupling", "program": "VASP 6.6.1", "known_error": "We have no test on such magnets, and in our tests on 16 magnetic insulators of 3d metals, G₀W₀ from r²SCAN missed the measured gap, mostly an optical one, by 0.35 eV on average and by 1.1 at worst, and was usually too narrow, but in one more, which r²SCAN leaves nearly without a gap, it was 2.3 eV too narrow."}, "notes": ["The remaining notes are on the crystal's structure and ground state.", "The gap in r²SCAN+U may be too narrow, but a U on Mo or W can also open a gap in a crystal that is really a metal.", "r²SCAN+U can choose the wrong magnetic order, or give one to a crystal that really has none."], "values": {"band_gap_eV": null}, "structure": {"cell": {"a": 6.404, "c": 6.113}, "sites": [["Ge", "4a", 0, 0, 0], ["Mo", "4a", 0, 0, 0.4978], ["O", "8b", 0, 0.304, 0.0169], ["O", "8b", 0, 0.3067, 0.485]], "relaxed_in": "r²SCAN+U (U = 2.7 eV on Mo)", "starting_structure": "a calculated one from the Alexandria database"}, "ground_state": {"method": "r²SCAN+U", "program": "our DFT code", "energy_above_hull_meV_per_atom": 32, "band_gap_eV": 0.42, "magnetic_order": "ferromagnetic"}, "notes_on_the_results": {"notes": ["G₀W₀ gives no result, since VASP's run in r²SCAN ended with no gap, and so would screen the crystal as a metal.", "The remaining notes are on the crystal's structure and ground state.", "The gap depends on the magnetic order: on the k-points of the final runs in r²SCAN+U, an order with opposed spins at +10.7 meV per Mo has a gap about 0.5 eV wider than the given order's."]}, "run_times": {"this_property": ["VASP, ground state for G₀W₀, unfinished (12 atoms, 4 k-points): 70 s on 16 vCPUs (AMD EPYC)."]}}